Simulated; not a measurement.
{"formula": "CsCeTa2O7", "space_group": "P4/mmm", "property": "effective masses", "method": {"name": "r²SCAN+U without spin–orbit coupling or phonons, as the bare bands' conductivity masses, averaged over each edge's carriers at 300 K", "program": "The DFT code and BoltzTraP2 26.3.1"}, "notes": ["A carrier's mass is the harmonic mean over directions.", "The distance to the next band is the least at one k-point, among the states within 0.1 eV of the edge.", "Spin–orbit coupling on its heavy atoms can change the masses markedly.", "The moments are held in their order, which a real crystal may have lost at 300 K. Another order, even of nearly the same energy, can halve or double a heavy mass.", "Values are capped at 50 mₑ. A heavier mass is only rough, and the interpolation's noise can make it far too light.", "These masses can depend strongly on the U, and with the same U two codes differed by a quarter in one of our tests. Real carriers in such a crystal may hop as small polarons, which are left out.", "The remaining notes are on the crystal's structure and ground state.", "In our tests on UO₂, CeO₂ and CeF₃, the gap in r²SCAN+U was about 1 to 3 eV too narrow (against the measured gaps in Chen and Kaltsoyannis, J. Phys. Chem. C 126, 11426, 2022; Lukens et al., Chemical Science, 2023; and Itoh et al., Journal of Luminescence, 2009).", "r²SCAN+U can choose the wrong magnetic order, or give one to a crystal that really has none."], "caution": "Some of these results are doubtful; see the notes after them.", "values": {"electron_mass_mₑ": 0.56, "electron_masses_by_direction_mₑ": {"in the ab plane": 0.38, "along c": "over 50"}, "electron_density_of_states_mass_mₑ": 1.2, "effective_density_of_conduction_states_at_300_K_per_cm3": 3.5e+19, "distance_to_the_next_conduction_band_of_its_spin_eV": 0.19, "hole_mass_mₑ": "over 50", "hole_masses_by_direction_mₑ": {"in the ab plane": "over 50", "along c": "over 50"}, "hole_density_of_states_mass_mₑ": 30, "effective_density_of_valence_states_at_300_K_per_cm3": 4.1e+21, "distance_to_the_next_valence_band_of_its_spin_eV": 1.51}, "structure": {"cell": {"a": 3.892, "c": 11.38}, "sites": [["Cs", "1a", 0, 0, 0], ["Ce", "1b", 0, 0, 0.5], ["Ta", "2h", 0.5, 0.5, 0.3028], ["O", "1d", 0.5, 0.5, 0.5], ["O", "2h", 0.5, 0.5, 0.1461], ["O", "4i", 0, 0.5, 0.34]], "relaxed_in": "r²SCAN+U (U = 1 eV on Ce)", "starting_structure": "a calculated one, made by putting other elements into a structure from the Materials Project or the Crystallography Open Database and relaxing it with the learned potential PET-OMat"}, "ground_state": {"method": "r²SCAN+U", "program": "dft", "energy_above_hull_meV_per_atom": 15, "magnetic_order": "antiferromagnetic"}, "notes_on_the_results": {"notes": ["Electrons: 0.38 mₑ in the ab plane and over 35000 along c, with a harmonic mean of 0.56. Their density-of-states mass, with all bands and valleys, is 1.25 mₑ. At the edge's own wavevector, the next band of its spin lies 0.21 eV higher. Among the states within 0.1 eV of the edge, that vertical distance falls to about 0.19 eV.", "Holes: 260 mₑ in the ab plane and 99000 along c, with a harmonic mean of 400. Their density-of-states mass, with all bands and valleys, is 29.8 mₑ. At the edge's own wavevector, the next band of its spin lies 1.68 eV lower. Among the states within 0.1 eV of the edge, that vertical distance falls to about 1.51 eV.", "HSE06 puts a band edge in another valley, so the masses may differ from these.", "The gap of these bands, 1.25 eV, is well under HSE06's, 2.81, so their edges may be other states than the real ones, or have other shapes.", "The conduction band may be cerium's 4f, which r²SCAN misplaces.", "The magnetic cell is twice as large as the crystal's primitive cell. That folds the bands, so the next band can be the same one, brought from another wavevector."], "on_the_method": {"known_error": "We have no test on magnets or on bands as narrow as its holes', whose masses depend strongly on the functional and the U, and whose real carriers often hop as small polarons."}}, "run_times": {"this_property": ["r²SCAN+U single point with band energies, 7 runs (22 atoms, 128 k-points, spin-polarised): from 32 s (bands at 1 k-point) to 1.9 min (bands at 320 k-points) on 16 vCPUs, summing to 7.5 min.", "BoltzTraP2, band interpolation and Boltzmann transport (22 atoms, 6 bands, 274 irreducible k-points): 7 s on 4 vCPUs (AMD EPYC).", "Together these used 2.0 vCPU-hours."]}}